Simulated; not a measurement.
{"material": "amorphous B₃₉Al₃₄Si₂₇ oxide", "family": "silicate glasses and oxynitrides", "design": {"base": "Al", "second": "B", "second_percent": 39, "third": "Si", "third_percent": 27, "fourth": null, "fourth_percent": 0, "nitrogen": 0}, "nominal_atomic_percent": {"Al": 12.9, "B": 14.8, "O": 62.05, "Si": 10.25}, "method": "The learned potential PET-MAD-S 1.6 cooled 6 melts of about 101 atoms (starting temperature 4000 to 4300 K) at 110 to 120 K/ps, with its pressure corrected to DFT's, to 45% of their starting temperature, and then to 300 K in a few ps. r²SCAN+rVV10 then relaxed each glass's atoms and volume at 0 K. Springs kept the hot anions from pairing. So fast a quench leaves more disorder than a real glass has, and the composition may really crystallise or unmix. VASP then calculated the cells in r²SCAN+rVV10 at one k-point, without spin. A cell counts as relaxed if no force is over 0.15 eV/Å. A learned potential proposes how the ions follow a strain or a field, and directions in which it slides are pinned. That can leave one cell's modulus a fifth too high. The moduli are Voigt's averages, an upper bound. Neighbours are counted within 1.32 times the cation's usual distance to its three nearest anions, and their means are over the cations. The mean bond length averages each kind of bond's median. The formation energy is from the elements' crystals and molecules, whose runs had their own cutoff and k-meshes, with no correction. The electrons' responses are plain r²SCAN's. The spectrum is of independent electrons on a finer mesh, with the empty bands raised by HSE06's shift. Tauc's line is fitted where α is 30,000 to 200,000 per cm, and no gap is given where it ends well below the cells' lowest transitions. The index is at 633 nm, from ε∞ in a finite field, with that spectrum's dispersion.", "check_against_measurements": {"summary": "Against measurements on dense films and bulk glasses of oxides and oxynitrides, this method's mean error, and its root-mean-square error in a change, were: density 1% low and 5% (45 cases); Young's modulus 18% low and 21% (29 cases); index 1% high and 3% (34 cases); dielectric constant κ 3% low and 37% (76 cases); Tauc gap 13% low and 23% (31 cases, and 1 with no value). Over amorphous materials of all sorts, they were 1% high and 2% for 50 bond lengths, and 1% high and 13% for 53 coordination numbers. No formation energy or thermal conductivity was compared.", "properties": {"density": {"bar": "met", "least_change_taken_as_resolved": "12%"}, "Young's modulus": {"bar": "missed, with an error in a change of 21% (23% among films), against a bar of 11% and 64% for predicting no change", "least_change_taken_as_resolved": "26%"}, "refractive index": {"bar": "missed, with an error in a change of 4.1% among films, against a bar of 3.5% and 19% for predicting no change", "least_change_taken_as_resolved": "7%"}, "dielectric constant κ": {"bar": "missed, with an error in a change of 37% (45% among films), against a bar of 15% and 90% for predicting no change", "least_change_taken_as_resolved": "57%"}, "Tauc gap": {"bar": "missed, with an error in a change of 23%, against a bar of 9% and 39% for predicting no change", "least_change_taken_as_resolved": "26%"}, "mean bond length": {"bar": "missed, with an error in a change of 2.7% among films, against a bar of 2% and 22% for predicting no change", "least_change_taken_as_resolved": "4%"}, "mean coordination number": {"bar": "missed, with an error in a change of 13% (15% among films), against a bar of 10% and 69% for predicting no change", "least_change_taken_as_resolved": "17%"}}}, "density_g_per_cm3": {"mean": 2.241, "standard_error": 0.041, "cells": 6}, "youngs_modulus_gpa": {"mean": 59.437, "standard_error": 4.593, "cells": 6}, "refractive_index": {"mean": 1.515, "standard_error": 0.011, "cells": 4}, "static_dielectric_constant": {"mean": 4.514, "standard_error": 0.143, "cells": 4}, "tauc_gap_ev": {"mean": 6.847, "standard_error": 0.058, "cells": 4}, "mean_coordination": {"mean": 3.674, "standard_error": 0.031, "cells": 6}, "mean_bond_length_angstrom": {"mean": 1.598, "standard_error": 0.003, "cells": 6}, "formation_energy_ev_per_atom": {"mean": -2.837, "standard_error": 0.006, "cells": 6}, "reuss_lower_bound_on_youngs_modulus_gpa": 48.027, "neighbours": {"Al": {"O": {"number": 4.205, "median_distance_angstrom": 1.771}}, "B": {"O": {"number": 2.989, "median_distance_angstrom": 1.37}}, "O": {"Al": {"number": 0.872, "median_distance_angstrom": 1.771}, "B": {"number": 0.715, "median_distance_angstrom": 1.37}, "Si": {"number": 0.66, "median_distance_angstrom": 1.617}}, "Si": {"O": {"number": 4.0, "median_distance_angstrom": 1.617}}}, "spectrum": {"note": "Near and below the gap it includes the defect states that so fast a quench leaves.", "photon_energy_ev": [5.8, 6.3, 6.8, 7.3, 7.8, 8.3, 8.8, 9.3, 9.8], "epsilon_2": [0.001, 0.011, 0.028, 0.073, 0.168, 0.322, 0.553, 0.888, 1.402]}, "notes_on_the_results": {"remarks": ["HSE06's highest filled and lowest empty levels at Γ, which may be a defect's, lie 5.96, 5.72, 6.30, 5.89 eV apart in the cells. It puts the six levels on each side of the gap 1.16 eV further apart, on average, than r²SCAN does.", "Tauc's line is fitted to the cells' mean r²SCAN spectrum of independent electrons, raised by that much, where α is 30,000 to 200,000 cm⁻¹. α first reaches 10,000 cm⁻¹ at 7.10 eV and 100,000 cm⁻¹ at 8.60 eV.", "The cells' own indices are 1.498, 1.496, 1.543, 1.520, and those cells' mean density is 2.276 g/cm³."]}, "run_times": ["melt and quench on the learned potential PET-MAD-S 1.6 (with VASP's single points, to correct its pressure), 6 runs (100 to 103 atoms): 5,797 to 6,289 s each on 4 vCPUs (AMD EPYC).", "r²SCAN+rVV10 relaxation in VASP, 6 runs (100 to 103 atoms): 190 to 1,234 s each on 16 vCPUs (AMD EPYC, Intel Xeon).", "r²SCAN response to a field in VASP, 4 runs (100 to 103 atoms): 578 to 1,537 s each on 16 vCPUs (AMD EPYC, Intel Xeon).", "r²SCAN response to a field in VASP (again, by damped steps, as the Born charges had missed their sum rule) (100 atoms): 1,757 s on 16 vCPUs (AMD EPYC).", "r²SCAN+rVV10 force constants in VASP, 4 runs (100 to 103 atoms): 413 to 682 s each on 16 vCPUs (AMD EPYC).", "r²SCAN+rVV10 elastic constants in VASP, 6 runs (100 to 103 atoms): 541 to 1,231 s each on 16 vCPUs (AMD EPYC, Intel Xeon).", "HSE06 levels in VASP, 4 runs (100 to 103 atoms): 74 to 182 s each on 16 vCPUs (AMD EPYC, Intel Xeon).", "r²SCAN optical spectrum in VASP, 4 runs (100 to 103 atoms): 329 to 515 s each on 16 vCPUs (AMD EPYC, Intel Xeon)."]}